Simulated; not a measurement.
{"formula": "MgScAlO4", "space_group": "R3m", "property": "surface energy and band edges", "of": {"face": "(1 0 -1 4)", "terminations": ["O, with MgO at 1.05 Å beneath it as cut", "O, with O at 0.76 Å beneath it as cut"]}, "method": {"name": "r²SCAN on a slab", "program": "dft"}, "notes": ["The cut isn't flat, but goes round some atoms.", "The cut breaks 6.8 Al–O (1.86 to 1.87 Å), 6.8 Mg–O (1.95 to 2.38 Å) and 6.8 Sc–O (2.13 Å) bonds per nm², for the two new faces together.", "The slab's two sides differ, so its energy and stress are their means, and any pair of numbers is in the order of the terminations.", "The slab is bare and stoichiometric. A learned potential (PET-OMat) chose its cut.", "The remaining notes are on the crystal's structure and ground state.", "The gap in r²SCAN is typically 20 to 30% too narrow, by our tests."], "caution": "Some of these results are doubtful; see the notes after them.", "structure": {"cell": {"a": 3.241, "c": 24.816}, "sites": [["Mg", "3a", 0, 0, 0], ["Sc", "3a", 0, 0, 0.2125], ["Al", "3a", 0, 0, 0.4301], ["O", "3a", 0, 0, 0.0959], ["O", "3a", 0, 0, 0.355], ["O", "3a", 0, 0, 0.5046], ["O", "3a", 0, 0, 0.9203]], "relaxed_in": "r²SCAN", "starting_structure": "a calculated one from the Materials Project", "slab": {"atoms": 42, "thickness_A": 15.3, "surface_cell": {"a": 3.24, "b": 9.08, "gamma": 90.0}}}, "values": {"mean_surface_energy_J_per_m2": null, "ionisation_energy_eV": null, "electron_affinity_eV": null}, "ground_state": {"method": "r²SCAN", "program": "dft", "energy_above_hull_meV_per_atom": 54, "magnetic_order": "none"}, "notes_on_the_results": {"notes": ["As cut, the slab has an electric field inside, from a polar cut or from charge that passes between its sides, and it wasn't relaxed. Another termination of this face needn't have one. Such a field tilts a slab's levels, and makes its energy depend on its thickness. So its figures are unreliable, and none is given as a value."], "on_the_method": {"known_error": "None applies, since it gives no value."}}, "run_times": {"this_property": ["The learned potential PET-OMat, first guess at the structure, which DFT may not use (7 atoms): 7 s on 4 vCPUs (Intel Xeon).", "The learned potential PET-OMat, screening and relaxations of candidate slabs, 6 runs (at most 128 atoms): from 44 s (1 face) to 4.2 min (13 faces) on 16 vCPUs, summing to 10 min.", "r²SCAN single point, 17 runs: from 24 s (42 atoms, 21 k-points, cell with vacuum) to 3.0 min (56 atoms, 102 k-points, cell with vacuum) on 16 vCPUs (Intel Xeon), summing to 22 min.", "r²SCAN single point, 10 runs: from 10 s (7 atoms, 154 k-points) to 3.5 min (7 atoms, 3,060 k-points) on 4 vCPUs (Intel Xeon), summing to 14 min.", "r²SCAN single point, 3 runs (7 atoms): from 9 s (180 k-points) to 11 s (189 k-points) on 4 vCPUs, summing to 30 s.", "r²SCAN relaxation in a fixed cell, 2 runs (6 k-points, cell with vacuum): 32 s (77 atoms, 6 steps) and 36 s (49 atoms, 5 steps) on 16 vCPUs (Intel Xeon).", "r²SCAN single point with band energies (77 atoms, 12 k-points, bands at 29 k-points, cell with vacuum): 1.9 min on 16 vCPUs (Intel Xeon).", "r²SCAN single point with band energies (7 atoms, 100 k-points, bands at 1 k-point): 5 s on 4 vCPUs (Intel Xeon).", "HSE06 single point with band energies (7 atoms, 100 k-points, bands at 4 k-points): 17 s on 16 vCPUs (Intel Xeon).", "HSE06 single point (49 atoms, 6 k-points, cell with vacuum): 58 s on 16 vCPUs (Intel Xeon).", "Together these used 11 vCPU-hours.", "These runs were for 8 cuts of its faces together."]}}